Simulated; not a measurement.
{"formula": "Cu2BS3", "space_group": "Cc", "property": "optical response and colour of a metal", "method": {"name": "r²SCAN", "program": "dft", "known_error": "In our tests on 21 metals, its reflectance near 633 nm missed the measured one by 4 percentage points in the median, but by 19 to 28 in copper, TiN and AuAl₂, and in an earlier test by 38 in VN."}, "notes": ["The spectrum is that of independent particles, without local fields or spin–orbit coupling. The free electrons' damping isn't calculated, but taken as 0.1 eV. The transitions between bands are smeared by 0.1 eV, and their lifetimes, which would smooth peaks and dips, are left out.", "A reflectance is a flat surface's at normal incidence, and the colour is that of its mirror reflection in daylight. They and ε are means over polarisations. The film is free-standing and has that mean ε, and the sunlight is AM1.5G. The sphere is far smaller than the wavelength, and a value for a range is a mean over photon energy. The dip is the lowest clear local minimum from 390 to 750 nm, and its place is only rough.", "r²SCAN puts the filled d bands of Cu too high, so any transitions from them begin too low, in a true metal by some tenths of an eV.", "The lowest plasmon is taken as the first energy at which ε₁ rises through zero with an ε₂ under 2, or under 5 if that zero is sharp."], "structure": {"cell": {"a": 6.035, "b": 10.742, "c": 5.873, "beta": 107.24}, "sites": [["Cu", "4a", 0, 0.0911, 0], ["Cu", "4a", -0.0001, 0.2518, 0.5003], ["B", "4a", 0.0122, 0.4249, 0.0125], ["S", "4a", 0.3428, 0.4193, 0.1058], ["S", "4a", 0.3894, 0.2235, 0.6057], ["S", "4a", 0.3974, 0.0683, 0.1546]], "relaxed_in": "r²SCAN", "starting_structure": "a guess, made by putting other elements into another crystal's structure, and relaxing or resizing it with learned potentials"}, "values": {"unscreened_plasma_energy_of_free_electrons_eV": 2.25, "least_unscreened_plasma_energy_over_polarisations_eV": 1.88, "polarisation_of_plasmon_and_onset": "in the direction in which the crystal conducts best", "lowest_plasmon_eV": null, "interband_onset_eV": null, "reflectance_percent": {"450 nm": 14, "550 nm": 11, "633 nm": 7, "650 nm": 7}, "permittivity_at_633_nm": {"ε1": 2.4, "ε2": 1.1}, "dip_in_reflectance": {"wavelength_nm": 660, "reflectance_percent": 6}, "interband_ε2": {"0.5 eV": 29, "0.75 eV": 15, "1 eV": 7.6, "1.25 eV": 4.9, "1.5 eV": 3.4, "2 eV": 1.1, "3 eV": 0.16, "5 eV": 8.1}, "colour_CIELAB": {"L*": 40, "a*": -6, "b*": -9, "C*": 11}, "sunlight_absorbed_by_an_opaque_piece_percent": 68, "daylight_through_a_10_nm_film_percent": 87, "width_of_hyperbolic_range_eV": 0.0, "absorption_of_a_small_sphere_in_water_um2_per_um3": {"400 to 700 nm": 4.8, "700 to 1350 nm": 22}, "mean_interband_ε2_from_800_to_2500_nm": 10}, "ground_state": {"method": "r²SCAN", "program": "dft", "energy_above_hull_meV_per_atom": 2, "magnetic_order": "none"}, "notes_on_the_results": {"notes": ["The free electrons' plasma energy is 2.25 eV (2.5 at 38° from c, 2.3 at 21° from a and 1.9 along b). The plasmon is given for light polarised in the direction in which the crystal conducts best. That polarisation's ε₁ first rises through zero at 1.74 eV, but with an ε₂ of 3.1 that is too damped to count as a plasmon. With such a loss a zero counts only if its width is under a fifth of its energy, and this one's width is 0.99 eV. That polarisation has no plasmon up to 20 eV.", "Up to 8 eV, the mean ε₂ of the transitions between bands has local peaks of 1.3 at 2.5 eV and 9.0 at 5.6 eV. For light polarised in the direction in which the crystal conducts best, the ε₂ of the transitions between bands is already over 1 at 0.3 eV, the lowest energy that is looked at, so no onset is given. But it falls under 1 higher up. Counting only energies below 5 eV, it stays there longest from 2.74 eV, and that stretch ends at 3.46 eV.", "At 633 nm, depending on the polarisation, the reflectance runs from 6 to 9%, a contrast of 3 points.", "Between 0.5 and 5 eV, a small sphere of it in water absorbs with its most prominent peak at 1.48 eV, where its cross-section for each volume is 34 μm² per μm³ and ε is −1.8 + 2.9i for the polarisation that absorbs most. The sphere's plasmon needs ε₁ near −3.5 and a small ε₂.", "From 1.63 eV to 1.75 eV, ε₁ is negative for one polarisation and positive for another. But to count as hyperbolic it has to be larger in size than ε₂ in both, and no such range is 0.05 eV wide. Within that stretch it comes nearest at 1.67 eV, where ε is −0.55 + 3.5i at 41° from a and 0.37 + 1.8i at 24° from c.", "The remaining notes are on the crystal's structure and ground state.", "An estimate puts this formula's other structure higher. It rests on a stored DFT result in the DFT code's r²SCAN+rVV10, shifted by a fit to the scale of the DFT code's r²SCAN. Only the shift depends on a structure that a learned potential relaxed."]}, "run_times": {"this_property": ["r²SCAN single point with independent-particle optics (12 atoms, 320 k-points, 56 empty bands): 19 min on 16 vCPUs (AMD EPYC)."]}}